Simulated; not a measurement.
{"formula": "C2H6CdO6", "space_group": "P2_1/c", "property": "spin–orbit splittings at the band edges", "method": {"name": "r²SCAN with spin–orbit coupling", "program": "dft", "known_error": "In our tests on 11 semiconductors with no atom heavier than tellurium, r²SCAN's split-off energies were typically 5% under the measured ones (in Carrier and Wei, arXiv:cond-mat/0403409), while its gaps are usually too narrow, and its spin splittings have had only one test against measurement (Sakano et al., arXiv:1205.3005)."}, "notes": ["The bands, and so the gap, were made self-consistent with spin–orbit coupling, with no atom moved.", "The crystal has an inversion, which with time reversal keeps every level twofold, so no band's spins are split.", "The remaining notes are on the crystal's structure and ground state.", "The gap in r²SCAN+rVV10 is typically 20 to 30% too narrow, by our tests."], "values": {"r²SCAN_gap_without_the_coupling_eV": 5.27, "r²SCAN_gap_with_the_coupling_eV": 5.26, "valence_top_at": "Γ", "conduction_bottom_at": "Γ", "valence_spin_splitting_meV": 0, "valence_spin_splitting_coefficient_α_eV_Å": 0, "conduction_spin_splitting_meV": 0, "conduction_spin_splitting_coefficient_α_eV_Å": 0}, "structure": {"cell": {"a": 8.921, "b": 7.208, "c": 9.662, "beta": 97.39}, "sites": [["Cd", "2a", 0, 0, 0], ["Cd", "2d", 0.5, 0, 0.5], ["H", "4e", 0.0493, 0.1508, 0.2792], ["H", "4e", 0.1679, 0.0402, 0.6253], ["H", "4e", 0.2095, 0.1002, 0.2335], ["H", "4e", 0.2606, 0.6323, 0.4482], ["H", "4e", 0.3, 0.0783, 0.9763], ["H", "4e", 0.4157, 0.7655, 0.7539], ["C", "4e", 0.1647, 0.5977, 0.076], ["C", "4e", 0.4744, 0.1774, 0.2012], ["O", "4e", 0.0545, 0.7012, 0.0909], ["O", "4e", 0.1061, 0.1378, 0.1987], ["O", "4e", 0.2309, 0.5051, 0.4182], ["O", "4e", 0.2716, 0.6425, 0.0085], ["O", "4e", 0.4069, 0.0702, 0.275], ["O", "4e", 0.4228, 0.2242, 0.0786]], "relaxed_in": "r²SCAN+rVV10", "starting_structure": "a calculated one from the Materials Project"}, "ground_state": {"method": "r²SCAN+rVV10", "program": "dft", "energy_above_hull_meV_per_atom": 91, "magnetic_order": "none"}, "notes_on_the_results": {"notes": ["Without the coupling, neither edge is a threefold level that lies clear of the other bands, so no split-off energy is given."]}, "run_times": {"this_property": ["r²SCAN single point, 2 runs (60 atoms): 8 s (18 k-points) and 17 s (75 k-points) on 16 vCPUs (AMD EPYC).", "r²SCAN single point with band energies, 2 runs (60 atoms, 18 k-points): 13 s (bands at 21 k-points) and 27 s (bands at 68 k-points) on 16 vCPUs (AMD EPYC).", "r²SCAN+SOC single point with band energies (60 atoms, 18 k-points, with a search for the band edges over many further k-points): 38 s on 16 vCPUs (AMD EPYC).", "Together these used 27 vCPU-minutes."]}}